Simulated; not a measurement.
{"defect": "interstitial H", "place": "0.1 Å into the amorphous Al₂O₃ from interface 1, the upper cation-terminated (001) face of In₀.₅Ga₀.₅As under Al₂O₃", "stack": "Al₂O₃ on cation-terminated In₀.₅Ga₀.₅As(001)", "series": ["interstitial H in a stack of Al₂O₃ on cation-terminated In₀.₅Ga₀.₅As(001), by its depth at interface 1, the upper cation-terminated (001) face of In₀.₅Ga₀.₅As under Al₂O₃"], "model": "The clean cell has 262 atoms and is 11.8 × 11.7 Å in the plane. It repeats 19 Å of In₀.₅Ga₀.₅As and 13 Å of amorphous Al₂O₃, with no vacuum. The cell is a periodic stack of 19 Å of In₀.₅Ga₀.₅As(001), at its own r²SCAN lattice in the plane, and 13 Å of amorphous Al₂O₃, of about 3.2 g/cm³. The alloy is ordered, with In and Ga in alternate planes that are normal to the interface. The channel's two faces have 19 In–O, 14 Ga–O and 2 Ga–H bonds. The film has just enough oxygen to close every shell. The learned potentials NEP89 and PET-MAD melted the film and cooled it over about 140 ps, with restraints that kept the faces' chosen bonds, the layers and a small dipole, and kept it from crystallising. It was chosen from several such quenches for a clean gap and a weak field in the channel, in r²SCAN. r²SCAN made and undid 12 defects in it, to let it settle, and relaxed its atoms and its period. A real interface has many local structures, and this is only one model. The disorder of so small a cell leaves a built-in field of about 0.5 V/nm in the film, in HSE06, which shifts its levels with depth.", "method": "Plane-wave PAW DFT in our DFT code, with waves that fade out about a cutoff of 510 eV and end at 561, the one k-point (¼, ¼, ¼) and 0.01 eV of Gaussian smearing. The meta-GGA r²SCAN and the screened hybrid HSE06 each relaxed all the atoms, at a fixed lattice. The learned potential PET-MAD, which knows no charge, relaxed 74 starts near this site and proposed 29 forms. Rough neutral single points, and then the relaxed states' orbitals, suggested which charges could be stable with the Fermi level between about -1.6 and 2.5 eV on HSE06's scale below. No charge past ±4 was tried, nor past ±2 in a cell that differs from the clean one only by an O atom or an added H. r²SCAN relaxed the likeliest forms, and some that were built by rule, with the charge +1, 0 or −1. In each charge that it held, it also relaxed any new form among the lowest two that another learned potential found from those forms and 32 or more distortions. That search had two rounds, whose starts and forms are counted together, repeats included. The second had more and other distortions, and handed up to twice as many forms to r²SCAN. HSE06 relaxed the lowest of them and further starts, with the charge +1, 0 or −1. Each charge's lowest state was then solved again, in every functional, with a free spin and a search for lower electronic states. A charge counts only if it stays at the defect. Its periodic images are removed by this study's own solution of Komsa and Pasquarello's model, with a Gaussian charge and a fitted dipole between layers of calculated permittivity, lined up at the far atoms. As a check, HSE06 relaxed each state again in a cell of twice the area, without that search. A layer's band edges are calculated apart, in the same functional on a k-mesh, and lined up by the potential at its inner atoms. They are the bulk material's, and lack a thin layer's confinement, though a monolayer's are those of the lone sheet. A crystal's have r²SCAN's shift from spin–orbit coupling, which nothing else has, and a glass's lie in the tails of its bands. No energy has vibrations or temperature.", "known_errors": "Against 10 measured levels of dangling bonds at Si and SiC under SiO₂, HSE06 was 0.58 eV off on average (28% of the gap). That failed our check, as it did no better between like cases than predicting no change. On Si its +1/0 levels were on average 0.31 eV too low (28%), and its 0/−1 levels 0.13 eV too high (12%). On SiC those of a C adatom over a second-layer C, which may not be the measured centre, were 2.01 eV too high (62%). Against 46 measured levels of main-group defects in bulk crystals, placed in the middle of such stacks' channels, HSE06 gave a value for 43, and was 0.13 eV off on average (7% of the gap). That missed our marks, but beat predicting no change between like cases. Against 24 measured levels of transition metals placed likewise, HSE06 was 0.18 eV off on average (13% of the gap). That passed our check. Against 9 measured levels in insulators, which are less surely assigned, HSE06 gave a value for 7, and was 0.54 eV off on average (8% of the insulator's calculated gap), mostly too low. That missed our marks, but beat predicting no change between like cases. Against 36 measured valence offsets at insulators, HSE06 was 0.73 eV off on average (36% of their size), mostly too low. That missed our marks, but beat predicting no change between like cases. HSE06's isotropic hyperfine couplings were a median of 22% from 9 measured ones. That missed our marks, but beat predicting no change between like cases. This stack's HSE06 barrier for holes from In₀.₅Ga₀.₅As into amorphous Al₂O₃, as a mean over its interfaces, is 0.50 eV (19%) under one laboratory's measurement. This stack's HSE06 barrier for electrons from the valence edge of In₀.₅Ga₀.₅As into amorphous Al₂O₃, as a mean over its interfaces, is 0.08 eV (2%) under the median of 2 laboratories' measurements. A 4×4 k-mesh moved r²SCAN's formation energies of seven defects by up to 0.03 eV (about 1%) in a stack on Si that is 12 Å wide, and a Si vacancy's by 0.18 eV (about 5%) in one of 11 Å. The search for forms had one round unless the method says two, and it can miss a lower one, above all in a glass. After one round, a harder search put some charge over 0.1 eV lower in r²SCAN in 18 of 70 random defects, by 0.55 eV on average (19% of those formation energies) and up to 1.3. After two, a third round did so in 8 of 50 others, by 0.47 eV on average (23% of those formation energies) and up to 1.0. A state with fewer than two unpaired electrons had our DFT code's light search for lower electronic states, and its standard one lowered none of 180 such states. In 139 defects, VASP's r²SCAN levels on the same structures differed by 0.02 eV on average (0.8% of the first layer's HSE06 gap).", "notes": ["In HSE06's charge 0 and −1 the H is no atom or hydride, but still a proton on an anion, and each electron beyond charge +1 lies on the stack's own atoms beside it.", "The defect may have further levels in its own layer's wider gap, since a charge whose orbital lies in the bands of In₀.₅Ga₀.₅As can't be kept on it here.", "At a level outside the gap of In₀.₅Ga₀.₅As, one of the two charges would in time give its carrier to those bands. It stays at the defect here, since this thin cell's gap is wider or its own atoms hold it."], "conventions": "Edges, levels and orbitals count from each functional's own valence edge of In₀.₅Ga₀.₅As, where that layer comes nearest to the defect. A formation energy has the Fermi level there, and exchanges atoms with H₂ molecules. Atoms keep their numbers in the clean stack. The near atoms' places count from the defect's centre, with z across the layers. Each is at its periodic image nearest that, so a bond may cross the cell's edge. An IAO charge is an atom's charge in our DFT code's intrinsic atomic orbitals. A distortion includes any shift of whole layers against each other, which so small a cell can exaggerate.", "band_edges_eV": {"HSE06": {"In₀.₅Ga₀.₅As": {"valence": 0.0, "conduction": 0.52}, "amorphous Al₂O₃": {"valence": -2.36, "conduction": 3.08}}, "HISS": {"In₀.₅Ga₀.₅As": {"valence": 0.0, "conduction": 0.84}, "amorphous Al₂O₃": {"valence": -2.86, "conduction": 3.64}}, "TASK": {"In₀.₅Ga₀.₅As": {"valence": 0.0, "conduction": 0.83}, "amorphous Al₂O₃": {"valence": -1.89, "conduction": 4.23}}, "r²SCAN": {"In₀.₅Ga₀.₅As": {"valence": 0.0, "conduction": 0.19}, "amorphous Al₂O₃": {"valence": -1.73, "conduction": 2.64}}, "G₀W₀ from HSE06, in the bulk crystal, on HSE06's scale, with no like correction to the defect's levels": {"known_error": "G₀W₀'s edges aren't shown to be better than the hybrids'. It has no vertex terms or vibrations, its gap of Si is 1.41 eV, or 26% over the 1.12 measured at room temperature, and a start from r²SCAN made seven crystals' gaps 6 to 15% narrower.", "In₀.₅Ga₀.₅As": {"valence": -0.53, "conduction": 0.14}}}, "lowest held charges as the Fermi level rises through the gap of In₀.₅Ga₀.₅As": {"HSE06": ["+1"], "HISS": ["+1"], "TASK": ["+1"], "r²SCAN": ["+1"]}, "charge_transition_levels": [{"charges": "+1/0", "eV": {"HSE06": 1.19, "HISS": 1.44, "TASK": 1.11, "r²SCAN": 0.99}, "against In₀.₅Ga₀.₅As": {"over the conduction edge": ["HSE06", "HISS", "TASK", "r²SCAN"]}, "in_HSE06": {"both_charges_can_be_the_lowest": false, "mass_weighted_distortion_angstrom_root_u": 13.0, "note": "The two charges differ in their bonds, so the distortion and any relaxation energy include that rebonding, which may have a barrier.", "from the edges of In₀.₅Ga₀.₅As, eV": {"over_valence": 1.19, "under_conduction": -0.67}, "from the edges of amorphous Al₂O₃, eV": {"over_valence": 3.55, "under_conduction": 1.89}, "at the fixed atoms of charge 0": {"vertical_level_eV": 0.25, "relaxation_energy_eV": 0.94}, "eV in a cell of twice the area": 1.18}}, {"charges": "+1/−1", "eV": {"HSE06": 1.0, "HISS": 1.24, "TASK": 0.97, "r²SCAN": 0.81}, "against In₀.₅Ga₀.₅As": {"over the conduction edge": ["HSE06", "HISS", "TASK", "r²SCAN"]}, "in_HSE06": {"both_charges_can_be_the_lowest": true, "mass_weighted_distortion_angstrom_root_u": 17.4, "note": "The two charges differ in their bonds, so the distortion and any relaxation energy include that rebonding, which may have a barrier.", "from the edges of In₀.₅Ga₀.₅As, eV": {"over_valence": 1.0, "under_conduction": -0.48}, "from the edges of amorphous Al₂O₃, eV": {"over_valence": 3.36, "under_conduction": 2.08}, "eV in a cell of twice the area": 1.01}}, {"charges": "0/−1", "eV": {"HSE06": 0.82, "HISS": 1.04, "TASK": 0.84, "r²SCAN": 0.63}, "against In₀.₅Ga₀.₅As": {"over the conduction edge": ["HSE06", "HISS", "TASK", "r²SCAN"]}, "in_HSE06": {"both_charges_can_be_the_lowest": false, "mass_weighted_distortion_angstrom_root_u": 6.1, "from the edges of In₀.₅Ga₀.₅As, eV": {"over_valence": 0.82, "under_conduction": -0.3}, "from the edges of amorphous Al₂O₃, eV": {"over_valence": 3.18, "under_conduction": 2.26}, "at the fixed atoms of charge 0": {"vertical_level_eV": 1.19, "relaxation_energy_eV": 0.37}, "at the fixed atoms of charge −1": {"vertical_level_eV": 0.39, "relaxation_energy_eV": 0.43}, "eV in a cell of twice the area": 0.84}}], "U = E(q+1) + E(q−1) − 2E(q), in eV, by q": {"0": {"HSE06": -0.37, "HISS": -0.4, "TASK": -0.27, "r²SCAN": -0.36}}, "charge_states": [{"charge": "+1", "formation_energy_eV": {"HSE06": -0.67, "HISS": -0.86, "r²SCAN": -0.38}, "in_HSE06": {"net_spin_moment_mu_B": 0, "atoms": [{"atom": "H263", "bonds_angstrom": {"O137": 0.975}, "iao_charge": 0.41}], "new_bonds_angstrom": {"O137–H263": 0.98}, "largest_move_of_a_host_atom_angstrom": {"within 5 Å": 0.28, "beyond": 0.12}, "included_correction_for_periodic_images_eV": 0.07, "near_atoms_angstrom": {"H263": [0.63, -0.39, 0.27], "O105": [-0.64, 0.88, -0.29], "O137": [1.07, -0.81, 1.03], "In99": [-2.08, -0.72, -0.28], "Al143": [-0.95, 2.03, 1.02], "Ga100": [0.57, 2.11, -1.16], "Al234": [0.76, -0.07, 2.62], "O238": [-0.05, 1.41, 2.41], "O111": [-1.6, -2.29, 1.17], "O184": [-2.41, 0.02, 1.88], "As89": [-0.64, -2.2, -2.05], "As92": [2.16, 0.61, -2.19], "O112": [0.5, 3.07, 0.52], "Al248": [2.3, -2.1, 1.24], "Al202": [-1.89, -1.43, 2.67], "O171": [-0.23, -1.29, 3.41], "Ga84": [0.68, -0.83, -3.63]}}, "change of HSE06's formation energy in a cell of twice the area, eV": 0.01, "higher_forms_without_the_electronic_search": {"r²SCAN": [{"eV_higher": 0.16, "net_spin_moment_mu_B": 0, "new_bonds_angstrom": {"O105–H263": 1.04}}, {"eV_higher": 0.37, "net_spin_moment_mu_B": 0, "new_bonds_angstrom": {"O137–H263": 0.98, "O176–Al234": 1.91}, "broken_bonds_angstrom": {"Al130–O176": 3.25, "O167–Al241": 2.49, "O176–Al210": 2.83}}, {"eV_higher": 0.44, "net_spin_moment_mu_B": 0, "new_bonds_angstrom": {"As89–H263": 1.51, "Ga98–O113": 1.93}, "broken_bonds_angstrom": {"As89–Ga98": 3.98, "In101–O113": 2.88}}, {"eV_higher": 0.6, "net_spin_moment_mu_B": 0, "new_bonds_angstrom": {"O137–H263": 0.97, "Al143–O184": 2.04, "O167–Al248": 1.77}, "broken_bonds_angstrom": {"In99–O184": 2.76, "Al130–O176": 2.81, "O137–Al248": 2.83, "Al138–O167": 3.06, "O167–Al210": 2.97}}, {"eV_higher": 0.99, "net_spin_moment_mu_B": 0, "new_bonds_angstrom": {"As89–H263": 1.51, "In99–H263": 2.13}, "broken_bonds_angstrom": {"As89–In99": 3.6}}]}}, {"charge": "0", "formation_energy_eV": {"HSE06": 0.52, "HISS": 0.58, "r²SCAN": 0.61}, "in_HSE06": {"net_spin_moment_mu_B": 1, "atoms": [{"atom": "H263", "bonds_angstrom": {"O105": 1.004}, "iao_charge": 0.39}, {"atom": "In99", "bonds_angstrom": {"O111": 2.193, "As89": 2.682, "As96": 2.866}, "bond_angles_degrees": [92.7, 105.2, 148.6], "iao_charge": 0.54, "iao_charge_in_the_clean_stack": 0.95}, {"atom": "O105", "bonds_angstrom": {"H263": 1.004, "Al143": 1.774, "Ga100": 2.025}, "bond_angles_degrees": [101.3, 106.3, 108.1], "iao_charge": -0.77, "iao_charge_in_the_clean_stack": -0.86}, {"atom": "O184", "bonds_angstrom": {"Al202": 1.722, "Al143": 1.809, "Al207": 1.835}, "bond_angles_degrees": [88.9, 130.4, 131.0], "iao_charge": -0.91, "iao_charge_in_the_clean_stack": -0.9}, {"atom": "O112", "bonds_angstrom": {"Al180": 1.719, "Ga100": 1.778}, "bond_angles_degrees": [149.6], "iao_charge": -0.88, "iao_charge_in_the_clean_stack": -0.86}, {"atom": "Al143", "bonds_angstrom": {"O162": 1.729, "O238": 1.772, "O105": 1.774, "O184": 1.809}, "bond_angles_degrees": [85.2, 93.2, 104.3, 112.7, 124.9, 127.2], "iao_charge": 1.36, "iao_charge_in_the_clean_stack": 1.33}], "new_bonds_angstrom": {"O105–H263": 1.0, "Al143–O184": 1.81}, "broken_bonds_angstrom": {"In99–O105": 3.03, "In99–O184": 3.19, "O112–Al143": 2.83}, "largest_move_of_a_host_atom_angstrom": {"within 5 Å": 1.18, "beyond": 0.17}, "hirshfeld_spins": {"In99": 0.32, "As96": 0.14, "As89": 0.1}, "hyperfine_couplings_MHz": [{"atom": "In99", "isotope": "In-115", "isotropic": 6141.7, "principal_values": [6086.5, 6101.9, 6236.6]}, {"atom": "As96", "isotope": "As-75", "isotropic": 662.5, "principal_values": [622.3, 625.9, 739.4]}, {"atom": "Ga102", "isotope": "Ga-69", "isotropic": 413.2, "principal_values": [406.7, 408.3, 424.5]}, {"atom": "As89", "isotope": "As-75", "isotropic": 282.2, "principal_values": [244.6, 249.1, 352.9]}], "localised_orbitals": [{"eV": 0.34, "spin": "up", "filling": 1.0, "share_on_the_near_atoms": 0.43, "largest_shares": {"In99": 0.26, "As96": 0.14, "As89": 0.1, "H114": 0.07}}, {"eV": 1.16, "spin": "down", "filling": 0.0, "share_on_the_near_atoms": 0.4, "largest_shares": {"In99": 0.24, "As96": 0.11, "As89": 0.09, "H114": 0.05}}], "included_correction_for_periodic_images_eV": 0.0, "near_atoms_angstrom": {"H263": [0.0, 0.0, 0.0], "O105": [-0.64, 0.71, -0.3], "O137": [1.07, -0.83, 0.97], "Al143": [-1.38, 1.36, 1.18], "Ga100": [0.62, 2.11, -1.04], "Al234": [0.83, -0.08, 2.5], "O238": [-0.05, 1.39, 2.35], "O111": [-1.59, -2.33, 1.25], "In99": [-2.59, -1.6, -0.56], "As92": [2.14, 0.58, -2.19], "O184": [-2.3, 0.11, 2.11], "O112": [0.79, 3.04, 0.47], "As89": [-0.55, -2.35, -2.14], "Al248": [2.24, -2.07, 1.22], "Al202": [-1.81, -1.42, 2.71], "O171": [-0.15, -1.27, 3.44], "Ga84": [0.7, -0.85, -3.65], "O162": [-2.84, 2.28, 1.24], "As96": [-3.87, 0.55, -1.95], "Al180": [1.8, 3.87, 1.59], "Al207": [-3.27, 1.47, 2.89]}}, "change of HSE06's formation energy in a cell of twice the area, eV": 0.0, "higher_forms_without_the_electronic_search": {"HSE06": [{"eV_higher": 0.03, "net_spin_moment_mu_B": 1, "new_bonds_angstrom": {"O137–H263": 0.98, "Al143–O184": 1.82}, "broken_bonds_angstrom": {"In99–O184": 3.04, "O112–Al143": 2.79}}], "r²SCAN": [{"eV_higher": 0.68, "net_spin_moment_mu_B": 1, "new_bonds_angstrom": {"O137–H263": 0.97, "Al143–O184": 2.0, "O167–Al248": 1.78}, "broken_bonds_angstrom": {"In99–O184": 2.85, "Al130–O176": 2.79, "O137–Al248": 2.79, "Al138–O167": 3.06, "O167–Al210": 2.96}}, {"eV_higher": 0.75, "net_spin_moment_mu_B": 1, "new_bonds_angstrom": {"As89–H263": 1.54, "In99–H263": 2.03}, "broken_bonds_angstrom": {"As89–In99": 3.57}}, {"eV_higher": 1.23, "net_spin_moment_mu_B": 1, "new_bonds_angstrom": {"In103–H263": 1.87}}]}}, {"charge": "−1", "formation_energy_eV": {"HSE06": 1.34, "HISS": 1.62, "r²SCAN": 1.24}, "in_HSE06": {"net_spin_moment_mu_B": 0, "atoms": [{"atom": "H263", "bonds_angstrom": {"O105": 0.99}, "iao_charge": 0.4}, {"atom": "In99", "bonds_angstrom": {"O111": 2.313, "As89": 2.859, "As96": 3.017}, "bond_angles_degrees": [83.6, 95.0, 135.2], "iao_charge": 0.35, "iao_charge_in_the_clean_stack": 0.95}, {"atom": "O105", "bonds_angstrom": {"H263": 0.99, "Al143": 1.765, "Ga100": 1.997}, "bond_angles_degrees": [104.0, 107.6, 111.1], "iao_charge": -0.77, "iao_charge_in_the_clean_stack": -0.86}, {"atom": "O184", "bonds_angstrom": {"Al202": 1.72, "Al143": 1.801, "Al207": 1.828}, "bond_angles_degrees": [89.3, 129.5, 132.9], "iao_charge": -0.91, "iao_charge_in_the_clean_stack": -0.9}, {"atom": "O112", "bonds_angstrom": {"Al180": 1.712, "Ga100": 1.777}, "bond_angles_degrees": [150.6], "iao_charge": -0.88, "iao_charge_in_the_clean_stack": -0.86}, {"atom": "Al143", "bonds_angstrom": {"O162": 1.729, "O105": 1.765, "O238": 1.782, "O184": 1.801}, "bond_angles_degrees": [85.5, 92.6, 104.7, 117.2, 124.4, 125.3], "iao_charge": 1.37, "iao_charge_in_the_clean_stack": 1.33}], "new_bonds_angstrom": {"O105–H263": 0.99, "Al143–O184": 1.8}, "broken_bonds_angstrom": {"In99–O105": 3.51, "In99–O184": 3.36, "O112–Al143": 2.89}, "largest_move_of_a_host_atom_angstrom": {"within 5 Å": 1.62, "beyond": 0.26}, "localised_orbitals": [{"eV": 0.51, "spin": "both", "filling": 1.0, "share_on_the_near_atoms": 0.46, "largest_shares": {"In99": 0.27, "As96": 0.12, "As89": 0.1, "H114": 0.06}}], "included_correction_for_periodic_images_eV": 0.03, "near_atoms_angstrom": {"H263": [-0.09, -0.03, -0.11], "O105": [-0.66, 0.75, -0.34], "O137": [1.08, -0.86, 0.96], "Al143": [-1.4, 1.31, 1.16], "Ga100": [0.62, 2.11, -1.05], "Al234": [0.84, -0.1, 2.47], "O238": [-0.06, 1.37, 2.34], "As89": [-0.57, -2.24, -2.04], "O111": [-1.56, -2.37, 1.28], "As92": [2.14, 0.58, -2.21], "O184": [-2.31, 0.09, 2.14], "O112": [0.81, 3.03, 0.45], "Al248": [2.25, -2.1, 1.22], "In99": [-2.95, -1.9, -0.5], "Al202": [-1.79, -1.45, 2.71], "O171": [-0.13, -1.27, 3.45], "Ga84": [0.7, -0.9, -3.64], "O162": [-2.85, 2.25, 1.25], "As96": [-3.83, 0.61, -1.92], "Al180": [1.79, 3.84, 1.59], "Al207": [-3.27, 1.44, 2.9]}}, "change of HSE06's formation energy in a cell of twice the area, eV": 0.02, "higher_forms_without_the_electronic_search": {"HSE06": [{"eV_higher": 0.25, "net_spin_moment_mu_B": 0, "new_bonds_angstrom": {"In99–O137": 2.16, "In103–H263": 1.89, "Al143–O184": 2.02, "Al248–H263": 1.77}, "broken_bonds_angstrom": {"As96–In99": 3.77, "In99–O184": 3.04}}], "r²SCAN": [{"eV_higher": 0.09, "net_spin_moment_mu_B": 0, "new_bonds_angstrom": {"In99–O137": 2.17, "In103–H263": 1.89, "Al143–O184": 2.03, "Al248–H263": 1.76}, "broken_bonds_angstrom": {"As96–In99": 3.75, "In99–O184": 3.04}}, {"eV_higher": 0.25, "net_spin_moment_mu_B": 0, "new_bonds_angstrom": {"O137–H263": 1.02, "Al143–O184": 1.81}, "broken_bonds_angstrom": {"In99–O105": 3.35, "In99–O184": 3.28, "O112–Al143": 2.96}}, {"eV_higher": 0.65, "net_spin_moment_mu_B": 0, "new_bonds_angstrom": {"Ga84–H263": 1.63}, "broken_bonds_angstrom": {"As75–Ga84": 3.32}}, {"eV_higher": 0.73, "net_spin_moment_mu_B": 0, "new_bonds_angstrom": {"In85–H263": 1.89}, "broken_bonds_angstrom": {"As77–In85": 3.06}}, {"eV_higher": 0.82, "net_spin_moment_mu_B": 0, "new_bonds_angstrom": {"As89–H263": 1.5, "Al143–O184": 1.83}, "broken_bonds_angstrom": {"As89–In99": 4.6, "In99–O105": 3.91, "In99–O111": 2.6, "O112–Al143": 3.02}}]}}], "agreement_of_the_functionals": {"formation_energies_of_one_sign": "3 of 3"}, "run_times": ["r²SCAN relaxation in our DFT code, 32 runs (262 to 263 atoms): 151 to 1,594 s each on 16 vCPUs (AMD EPYC, AMD EPYC 9755, Intel Xeon).", "search of the defect's forms with the learned potential PET-MAD, 2 runs (263 atoms): 539 to 628 s each on 16 vCPUs (AMD EPYC).", "r²SCAN single point with a search for lower states in our DFT code, 4 runs (262 to 263 atoms): 114 to 169 s each on 32 vCPUs (AMD EPYC).", "r²SCAN rough single points on the proposed forms in our DFT code, 8 runs (263 atoms): 132 to 318 s each on 16 vCPUs (AMD EPYC, AMD EPYC 9755, Intel Xeon).", "relaxations with a learned potential, and not DFT, 6 runs (263 atoms): 8 to 18 s each on one shared H100.", "HSE06 relaxation in our DFT code (262 atoms): 330 s on 32 vCPUs (AMD EPYC).", "HSE06 single point with a search for lower states in our DFT code (262 atoms): 55 s on one H200.", "HSE06 relaxation in our DFT code, 8 runs (263 to 525 atoms): 22 to 132 s each on one H100.", "HSE06 single point with a search for lower states in our DFT code, 6 runs (263 atoms): 54 to 61 s each on one H100.", "HISS single point with a search for lower states in our DFT code, 4 runs (262 to 263 atoms): 71 to 74 s each on one H100.", "TASK single point with a search for lower states in our DFT code, 3 runs (263 atoms): 16 to 22 s each on one H100.", "TASK single point with a search for lower states in our DFT code (262 atoms): 143 s on 32 vCPUs (AMD EPYC).", "r²SCAN relaxation in our DFT code (262 atoms): 19 s on one H100.", "HSE06 relaxation in our DFT code (524 atoms): 81 s on one H200."]}